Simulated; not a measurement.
{"formula": "NbRhSb", "space_group": "F-43m", "property": "Mössbauer parameters", "of": {"nucleus": "121Sb"}, "method": {"name": "r²SCAN", "program": "dft", "known_error": "In our tests its isomer shifts missed 16 measured ones by 0.5 mm/s on average, and its quadrupole couplings missed 83 measured ones of various elements, three of them Sb's, by 10% in the median."}, "notes": ["The parameters are for atoms at rest. Velocities are for the γ ray of 37.13 keV.", "The hyperfine field rests on the calculated magnetic order, leaves out its orbital and dipolar parts, and isn't given as a value. At Sb in Pd₂MnSb it was 15% too large (Phys. Rev. C 13, OSTI 7362589).", "The isomer shift is against InSb, from the density at the nucleus by a straight line that is fitted to the measured shifts of 16 sites. In our tests that line put InSb itself at +0.47 mm/s, and not at zero. How well it ranks similar crystals hasn't been tested.", "The values leave out spin–orbit coupling.", "The remaining notes are on the crystal's structure and ground state.", "r²SCAN can give a metal moments that are too large, or that the real one lacks, and can choose the wrong order."], "caution": "The crystal's structure or ground state is in some doubt; see the notes after the results.", "structure": {"cell": {"a": 6.191}, "sites": [["Nb", "4a", 0, 0, 0], ["Rh", "4c", 0.25, 0.25, 0.25], ["Sb", "4b", 0.5, 0.5, 0.5]], "relaxed_in": "r²SCAN", "starting_structure": "a calculated one from the Materials Project"}, "values": {"sites": {"Sb": {"isomer_shift_mm_per_s": 2.48, "quadrupole_coupling_mm_per_s": 0, "contact_hyperfine_field_T": null}}}, "ground_state": {"method": "r²SCAN", "program": "dft", "energy_above_hull_meV_per_atom": 160, "magnetic_order": "ferromagnetic"}, "notes_on_the_results": {"notes": ["At Sb the calculation gives a contact hyperfine field of +10.1 T, counted as positive along the crystal's net spin moment.", "By Löwdin's projections, Sb's valence shell holds 1.49 s and 3.57 p electrons. These counts move charge from anions to cations, so they compare only between sites with like neighbours, and to about 0.03 electron. In a few test crystals an s electron was worth about −19 mm/s of shift, and a p electron +1.", "The remaining notes are on the crystal's structure and ground state.", "Learned potentials relaxed some other structures of this formula and put them higher, and DFT didn't calculate them, so one may still be lower."]}, "run_times": {"this_property": ["r²SCAN single point with electric field gradients (3 atoms, 26×26×26 k-mesh, spin-polarised): 42 s on 16 vCPUs (AMD EPYC).", "r²SCAN single point with electric field gradients (3 atoms, 19×19×19 k-mesh, spin-polarised): 62 s on 4 vCPUs (AMD EPYC).", "r²SCAN single point (3 atoms, 15×15×15 k-mesh, spin-polarised): 38 s on 4 vCPUs (AMD EPYC).", "Together these used 18 vCPU-minutes."]}}